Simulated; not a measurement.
{"formula": "BaZn(BO3)F", "space_group": "P-6", "property": "point defect", "of": {"defect": "Cl on O's site"}, "method": {"name": "DD-RSH-CAM supercell at one k-point, with the atoms held where r²SCAN left them after a search in PBEsol, and corrected for its size", "program": "VASP 6.6.1, with our DFT code for the band gap and the permittivities, and pydefect 0.10.1 for the correction", "known_error": "Seventeen donors' levels were 0.19 eV from measured ones on average, but the six deeper than 0.1 eV were 0.4 off and the worst 1.7."}, "notes": ["Charges from +1 to −1 were calculated, in a supercell of 56 atoms whose images lie 10.0 Å apart. There, at one mean-value k-point, away from Γ, VASP relaxed twelve defect structures with PBEsol, and then, with r²SCAN, the best at each charge that the defect held. A relaxation stops, often at its first step in the second functional, once it is predicted to gain under 4 meV more in the first or 8 meV in the second, and that gain is counted. One that runs out of steps may have up to 50 meV left. The size correction (after Kumagai and Oba) uses a static permittivity of 8.9 to 11.7 by axis.", "Only the nearest neighbours are listed, so longer bonds may be left out.", "The remaining notes are on the crystal's structure and ground state.", "The gap in r²SCAN is typically 20 to 30% too narrow, by our tests."], "caution": "Some of these results are doubtful; see the notes after them.", "structure": {"cell": {"a": 5.062, "c": 4.294}, "sites": [["Ba", "1a", 0, 0, 0], ["Zn", "1d", "1/3", "2/3", 0.5], ["B", "1f", "2/3", "1/3", 0.5], ["O", "3k", 0.3837, 0.074, 0.5], ["F", "1c", "1/3", "2/3", 0]], "relaxed_in": "r²SCAN", "starting_structure": "a measured one from the Crystallography Open Database"}, "values": {"host_band_gap_eV": 7.75, "stable_charges": [1, 0, -1], "transition_levels": [{"charges": "+1/0", "above_valence_band_eV": 6.43, "below_conduction_band_eV": 1.32}, {"charges": "0/-1", "above_valence_band_eV": 6.56, "below_conduction_band_eV": 1.19}]}, "ground_state": {"method": "r²SCAN", "program": "our DFT code", "energy_above_hull_meV_per_atom": 8, "magnetic_order": "none"}, "notes_on_the_results": {"notes": ["VASP then ran DD-RSH-CAM on three of the defect's structures and on the perfect cell, with the atoms held. Those are the states that were stable in r²SCAN or might become so, and the hybrid hasn't tested any other charge. The valence-band top is the perfect cell's highest level, moved by r²SCAN's step from its k-point to the true top, and the gap of 7.8 eV is DD-RSH-CAM's by our DFT code. DD-RSH-CAM's share of exact exchange falls from 100% at short range to 34% at long range, which is the inverse of the crystal's electronic permittivity, and is half way between at 0.3 Å.", "As the Fermi level rises through the gap, the defect's charge goes from +1 to 0, then −1. (+1/0) lies 6.43 eV above the valence-band top and 1.32 eV below the conduction-band bottom. (0/−1) lies 6.56 eV above the valence-band top and 1.19 eV below the conduction-band bottom.", "Counting from the valence-band top, the study from r²SCAN's energies, in HSE06's gap of 5.5 eV, has (+1/0) at 4.62 eV; (0/−1) at 4.86 eV. That puts (+1/0) 0.85 eV and (0/−1) 0.61 eV below HSE06's conduction-band bottom.", "At a charge of +1, it has 1 B at 1.90 Å and 1 Zn at 2.35 Å, where O had 1 B at 1.38 Å and 1 Zn at 1.95 Å, and lies 0.6 Å off the site. At a charge of 0, with one unpaired electron and 52% of the atoms' spin on one B, it has 1 Zn at 2.26 Å, 1 B at 2.30 Å and 1 Ba at 2.86 Å, where O had 1 B at 1.38 Å, 1 Zn at 1.95 Å and 1 Ba at 2.79 Å, and lies 0.9 Å off the site, and 2 F atoms have moved 0.6 to 0.8 Å away from the defect's site. At a charge of −1, it has 1 Zn at 2.24 Å, 1 B at 2.58 Å and 2 Ba at 2.82 to 3.22 Å, where O had 1 B at 1.38 Å, 1 Zn at 1.95 Å and 1 Ba at 2.79 Å, and lies 1.1 Å off the site, and one F atom has moved 0.9 Å away from the defect's site.", "The charge 0 is stable by only 0.06 eV, which is within this method's error, so it may not be stable at all. In our tests on nine oxides of Zn, Cd or main-group metals, DD-RSH-CAM's gap was always wider than the measured one, by 0.7 eV on average. So this gap may be too wide, and levels may lie nearer one edge or both than is given."]}, "run_times": {"this_property": ["Our DFT code, r²SCAN DFPT permittivity and Born charges with their ground state (7 atoms, 150 k-points, further k-points of its own for the field's response): 13 s on 4 vCPUs (AMD EPYC).", "Our DFT code, RPA@r²SCAN dielectric matrix at one q-point with its ground state (7 atoms, 2×2×2 k-mesh, 855 empty bands, 150 eV screening cutoff): 11 s on 4 vCPUs (AMD EPYC).", "Our DFT code, DD-RSH-CAM single point (7 atoms, 80 k-points): 15 s on 16 vCPUs (AMD EPYC).", "Our DFT code, DD-RSH-CAM's screened stand-in single point with band energies (7 atoms, 80 k-points, bands at 3 k-points): 29 s on 16 vCPUs (AMD EPYC).", "Our DFT code, r²SCAN single point (7 atoms, 150 k-points): 5 s on 4 vCPUs (Intel Xeon 6975P-C).", "Our DFT code, HSE06 single point with band energies (7 atoms, 80 k-points, bands at 3 k-points): 20 s on 16 vCPUs (AMD EPYC).", "Our DFT code, r²SCAN single point with band energies (7 atoms, 252 k-points, bands at 4 k-points): 7 s on 4 vCPUs (AMD EPYC).", "Our DFT code, r²SCAN DFPT Γ-point phonons, permittivity and Born charges with their ground state (7 atoms, 150 k-points, further k-points of its own for the field's response): 10 s on 16 vCPUs (AMD EPYC).", "pydefect, finite-size charge corrections, 12 runs: 2 to 3 s each on 4 vCPUs (AMD EPYC), summing to 31 s.", "Its runs, timed or not, include those on the perfect crystal, and the semilocal search for the defect's structures."]}}